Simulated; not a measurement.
{"formula": "Hf2Pt2InBi", "space_group": "I-42d", "property": "orbital make-up of the electronic states", "method": {"name": "r²SCAN, with Löwdin's projections of the states", "program": "our DFT code", "known_error": "In our tests on 61 crystals, our DFT code and VASP agreed within 0.05 eV on a centre and 1 point on a share nine times in ten, but another choice of orbitals often changes a share by 10 to 60% of itself, and typically moves a centre by 0.1 eV, or by 0.3 for an early metal's d and 0.7 for a metal's p."}, "notes": ["Our DFT code projects the states on free atoms' orbitals, made orthogonal by Löwdin's method, and our own script averages over energy, so counts and shares are approximate.", "A shell's centre is the mean energy of the middle 80% of its filled states, over all its element's atoms, and its marks are the means around their 10% and 90% points. Its count includes its share of the bonds, so a formally empty shell has one too.", "Energies are from the valence-band top, and states are counted down to −12 eV, or −17 for Hf 5d, In 5s, In 5p, Bi 6s and Bi 6p. A shell may have gaps between its marks, so its centre is a mean and needn't be a level. Weight in a distant band can pull a mark far out, and the centre too.", "The shares of the highest filled and the lowest empty state are means over any states that are degenerate with them. Those within 0.3 eV can differ, since a flatter band nearby can outweigh that state.", "The rest of the states lies in shells that aren't named, such as most elements' outer s, or in no orbital, as between the atoms. Most metals' empty p shells aren't projected on, so their neighbours' counts and shares take in part of that weight.", "The remaining notes are on the crystal's structure and ground state.", "In an intermetallic compound, boride, carbide or silicide of a transition metal, the gap in r²SCAN can be too wide as well as too narrow.", "With spin–orbit coupling a gap in r²SCAN is usually too narrow, so it needn't be nearer the real one than the gap without."], "structure": {"cell": {"a": 6.408, "c": 12.845}, "sites": [["Hf", "8c", 0, 0, 0.2445], ["Pt", "8d", 0.2455, 0.25, 0.125], ["In", "4a", 0, 0, 0], ["Bi", "4b", 0, 0, 0.5]], "relaxed_in": "r²SCAN", "starting_structure": "a calculated one from the Open Quantum Materials Database"}, "values": {"filled_shells": {"Hf 5d": {"electrons_per_atom": 2.9, "centre_eV": -2.5, "lower_mark_eV": -6.0, "upper_mark_eV": -0.4}, "Pt 5d": {"electrons_per_atom": 8.8, "centre_eV": -4.05, "lower_mark_eV": -5.2, "upper_mark_eV": -2.8}, "In 5s": {"electrons_per_atom": 1.2, "centre_eV": -6.07, "lower_mark_eV": -7.8, "upper_mark_eV": -2.2}, "In 5p": {"electrons_per_atom": 2.5, "centre_eV": -2.55, "lower_mark_eV": -5.8, "upper_mark_eV": -0.5}, "Bi 6s": {"electrons_per_atom": 1.6, "centre_eV": -11.78, "lower_mark_eV": -12.4, "upper_mark_eV": -6.2}, "Bi 6p": {"electrons_per_atom": 3.5, "centre_eV": -3.65, "lower_mark_eV": -6.1, "upper_mark_eV": -1.0}}, "shares_within_0.3_eV_of_the_valence_band_top_percent": {"Hf 5d": 74, "In 5p": 13, "Bi 6p": 4, "Pt 5d": 3, "the rest": 6}, "shares_within_0.3_eV_of_the_conduction_band_bottom_percent": {"Hf 5d": 51, "Pt 5d": 23, "In 5p": 12, "Bi 6p": 8, "Bi 6s": 1, "the rest": 5}, "shares_of_the_highest_filled_state_percent": {"Hf 5d": 86, "In 5p": 5, "Bi 6p": 2, "Pt 5d": 1, "the rest": 6}, "shares_of_the_lowest_empty_state_percent": {"Hf 5d": 49, "Pt 5d": 26, "In 5p": 14, "Bi 6p": 7, "the rest": 4}}, "ground_state": {"method": "r²SCAN", "program": "our DFT code", "energy_above_hull_meV_per_atom": 0, "magnetic_order": "none"}, "notes_on_the_results": {"notes": ["These states are calculated without spin–orbit coupling, which would split Bi 6p, Hf 5d, In 5p and Pt 5d."]}, "run_times": {"this_property": ["Our DFT code, r²SCAN single point with density of states (12 atoms, 5×5×5 k-mesh, 10×10×10 k-mesh for the density of states): 52 s on 16 vCPUs (AMD EPYC)."]}}